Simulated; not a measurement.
{"formula": "BiSbTeSe2", "space_group": "R3m", "property": "relaxed structure and ground state", "method": {"name": "r²SCAN+rVV10", "program": "dft", "spin_orbit_shift_from": {"band gap": "r²SCAN+rVV10+SOC", "formation energy": "r²SCAN+rVV10+SOC"}, "in_general": "The crystal is relaxed with density functional theory in a plane-wave PAW code, using r²SCAN+rVV10, with spin. That is r²SCAN, a meta-GGA functional, with the nonlocal rVV10 term for dispersion forces. DFT starts from a learned potential's guess (PET-MAD or PET-OMat) where that lies near the starting structure, and from the starting structure too where the guess goes far. A few collinear magnetic orders are tried wherever a moment survives, and the relaxation keeps the starting symmetry unless such an order lowers it. All this is at 0 K, for perfectly ordered crystals, without zero-point energy, spin–orbit coupling or a Hubbard U.", "caveats": ["The real crystal has Bi and Sb mixed on one site, and Te and Se on another. This is an ordered model of it, with one element in each plane."]}, "structure": {"cell": {"a": 4.174, "c": 29.811}, "sites": [["Bi", "3a", 0, 0, 0], ["Sb", "3a", 0, 0, 0.2084], ["Te", "3a", 0, 0, 0.817], ["Se", "3a", 0, 0, 0.3854], ["Se", "3a", 0, 0, 0.6035]], "relaxed_in": "r²SCAN+rVV10", "starting_structure": "a calculated one, made by putting other elements into a structure from the Materials Project or the Crystallography Open Database and relaxing it with the learned potential PET-OMat", "before_relaxation": {"space_group": "R3m", "cell": {"a": 4.245, "c": 30.611}, "sites": [["Bi", "3a", 0, 0, 0], ["Sb", "3a", 0, 0, 0.2125], ["Te", "3a", 0, 0, 0.8232], ["Se", "3a", 0, 0, 0.3838], ["Se", "3a", 0, 0, 0.6046]]}}, "values": {"volume_Å3_per_atom": 29.98, "density_g_per_cm3": 6.83, "formation_energy_eV_per_atom": -0.319, "cohesive_energy_eV_per_atom": 2.97, "band_gap_eV": 0.58, "least_direct_gap_eV": 0.58, "formation_energy_with_spin_orbit_eV_per_atom": -0.265, "band_gap_with_spin_orbit_eV": 0.0, "magnetic_order": "none"}, "notes_on_the_results": {"notes": ["Relaxed BiSbTeSe₂: space group R3m, 5 atoms in the primitive cell, 29.98 Å³ per atom, 6.83 g/cm³", "Neighbours: Bi has 6 Se (3 at 2.87 and 3 at 3.06 Å) [BiSe₆ octahedron, angles 86 to 93°]. Sb has 3 Te at 2.97 Å and 3 Se at 3.03 Å [SbTe₃Se₃ octahedron]. Te has 3 Sb at 2.97 Å. Se1 has 3 Bi at 2.87 Å. Se2 has 3 Sb at 3.03 Å and 3 Bi at 3.06 Å.", "The strongest bonds, judged by their lengths, form layers, and the shortest contact between those is Te–Se at 3.79 Å.", "Formation energy: −0.319 eV per atom, from rhombohedral Bi (space group R-3m), rhombohedral Sb (space group R-3m), trigonal Te (space group P3_121) and trigonal Se (space group P3_121).", "Magnetism: no moments survive from a start with parallel spins.", "Band gap (r²SCAN+rVV10): 0.58 eV, direct, at Γ.", "Band gap in r²SCAN+rVV10, with spin–orbit coupling: none, or at most 0.01 eV. Without it the gap is 0.58 eV.", "In r²SCAN+rVV10 the coupling raises the formation energy by 0.054 eV per atom, to −0.265."]}, "run_times": {"this_calculation": ["r²SCAN+rVV10 single point, 2 runs (5 atoms, 100 k-points): 6 s and 11 s (spin-polarised) on 4 vCPUs (AMD EPYC).", "r²SCAN+rVV10 relaxation (5 atoms, 121 k-points, 8 steps): 24 s on 4 vCPUs (AMD EPYC).", "r²SCAN+rVV10 relaxation (5 atoms, 338 k-points, 6 steps): 8 s on 16 vCPUs (AMD EPYC).", "r²SCAN+rVV10 single point with band energies, 2 runs (5 atoms, 200 k-points): 8 s (bands at 3 k-points) and 17 s (bands at 88 k-points) on 4 vCPUs (AMD EPYC).", "r²SCAN+rVV10+SOC single point with band energies (5 atoms, 100 k-points, bands at 9 k-points): 13 s on 4 vCPUs (AMD EPYC).", "r²SCAN+rVV10+SOC single point with band energies (5 atoms, 100 k-points, with a search for the band edges over many further k-points): 22 s on 16 vCPUs (Intel Xeon).", "Together these used 13 vCPU-minutes."]}}